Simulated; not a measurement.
{"formula": "Cs3SbTe4", "space_group": "I-43m", "property": "Mössbauer parameters", "of": {"nucleus": "121Sb"}, "method": {"name": "r²SCAN+rVV10", "program": "dft", "known_error": "In our tests its isomer shifts missed 16 measured ones by 0.5 mm/s on average, and its quadrupole couplings missed 83 measured ones of various elements, three of them Sb's, by 10% in the median."}, "notes": ["The parameters are for atoms at rest. Velocities are for the γ ray of 37.13 keV.", "The isomer shift is against InSb, from the density at the nucleus by a straight line that is fitted to the measured shifts of 16 sites. In our tests that line put InSb itself at +0.47 mm/s, and not at zero. How well it ranks similar crystals hasn't been tested.", "The values leave out spin–orbit coupling.", "The remaining notes are on the crystal's structure and ground state.", "Without spin–orbit coupling, a narrow gap in r²SCAN+rVV10 of a compound of Sb, Te, Hg or Tl can be too wide as well as too narrow.", "With spin–orbit coupling a gap in r²SCAN+rVV10 is usually too narrow, so it needn't be nearer the real one than the gap without."], "structure": {"cell": {"a": 9.061}, "sites": [["Cs", "6b", 0, 0.5, 0.5], ["Sb", "2a", 0, 0, 0], ["Te", "8c", 0.1752, 0.1752, 0.1752]], "relaxed_in": "r²SCAN+rVV10", "starting_structure": "a calculated one from the Alexandria database"}, "values": {"sites": {"Sb": {"isomer_shift_mm_per_s": 0.59, "quadrupole_coupling_mm_per_s": 0}}}, "ground_state": {"method": "r²SCAN+rVV10", "program": "dft", "energy_above_hull_meV_per_atom": 37, "magnetic_order": "none"}, "notes_on_the_results": {"notes": ["By Löwdin's projections, Sb's valence shell holds 1.53 s and 2.84 p electrons. These counts move charge from anions to cations, so they compare only between sites with like neighbours, and to about 0.03 electron. In a few test crystals an s electron was worth about −19 mm/s of shift, and a p electron +1."]}, "run_times": {"this_property": ["r²SCAN+rVV10 single point with electric field gradients (8 atoms, 5×5×5 k-mesh): 20 s on 4 vCPUs (Intel Xeon).", "r²SCAN+rVV10 single point (8 atoms, 5×5×5 k-mesh): 19 s on 4 vCPUs (Intel Xeon).", "Together these used 2.6 vCPU-minutes."]}}